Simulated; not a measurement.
{"formula": "MgZnSe2", "space_group": "P-4m2", "property": "a dopant's or impurity's charge states, levels and formation energy", "of": {"defect": "Fe on Zn's site"}, "series": ["Guests on Zn's site in MgZnSe2 (P-4m2)", "Fe on Zn's site in different crystals"], "results": {"r²SCAN+rVV10": {"method": {"name": "r²SCAN+rVV10 supercell at one k-point, searched from several starting structures in PBEsol, corrected for its size, and set against HSE06's band edges, with the energies of the states that are stable or nearly so from a larger supercell of 96 atoms", "program": "VASP 6.6.1 for the supercells and the alignment of the band edges, and our DFT code for the host's permittivities, gap in HSE06 and competing phases, with our own scripts for the search, the relaxations and the size correction", "known_error": "As it's run here, against 45 measured levels of 3d metals on a site (19 in Si or Ge), this method was 0.21 eV off on average, or 17% of the gap (101% at worst), and mostly too high, where guessing mid-gap is 24% off. Any that it didn't find in the gap (8) count as at its edge. That missed our pass mark, since it often mistook the change from one guest to another. As it's run here, 30 levels of 3d metals were 0.19 eV from measured ones on average, or 22% of their mean depth, and mostly too high. Any that it didn't find in the gap (1) count as at its edge. The tests of the method as it's run here weren't blind: the calculation, and our rules for which values count, were refined after results on those cases had been seen, though nothing was fitted to them. With earlier builds and no larger supercell, a blind test passed our mark on 28 levels of Ti to Cu, nearly all in tetrahedral semiconductors, whose depths were 0.18 eV from measured ones on average (21% of the mean depth), though both in gaps of over 3.5 eV were 0.8 eV too high. Formation energies were checked only for 8 interstitial 3d metals in Si, and were 0.43 eV (16%) from measured ones on average, and mostly too low.", "formation_energies": "They are VASP's, all lowered by 0.01 eV, which is our DFT code's difference from it on single points at a charge of 0, each with its own elements. That is because VASP's PAW files here are lighter."}, "values": {"host_band_gap_in_HSE06_eV": 2.94, "stable_charges": [1, 0], "transition_levels": [{"charges": "+1/0", "above_valence_band_eV": 1.05, "below_conduction_band_eV": 1.89}], "formation_energy_with_fermi_level_at_valence_band_top_eV": {"+1": -0.72, "0": 0.33, "-1": 3.27}, "formation_energy_with_fermi_level_in_mid_gap_eV": 0.33, "growth_for_these_energies": {"favours_the_defect": "most", "chemical_potentials_from_elements_at_0_K_eV": {"Fe": -0.36, "Zn": -1.24}, "in_equilibrium_with": ["the phases into which the crystal would decompose, in its place", "solid FeSe from the Materials Project", "solid ZnSe from the Materials Project"]}, "unpaired_electrons": {"+1": 5, "0": 4}, "capture_of_a_carrier": {"charge_before": 1, "captures": "electron", "zero_phonon_line_eV": 1.89, "relaxation_energy_eV": 0.28, "mean_phonon_energy_meV": 30, "huang_rhys_factor": 9.1, "classical_barrier_to_nonradiative_capture_eV": 2.36, "emission_peak_if_radiative_eV": 1.62, "emission_width_at_300_K_eV": 0.3}}, "bader_charges": {"method": "Bader's partition of r²SCAN+rVV10's density in our DFT code, on VASP's structures and spins, in units of e. They are usually much smaller than formal charges.", "by_the_cell's_charge": {"+1": {"guest": 1.15, "atom_that_it_replaces": 0.85, "nearest_neighbours": [{"element": "Se", "count": 4, "mean_charge": -1.18, "in_the_perfect_crystal": -1.25}]}, "0": {"guest": 0.99, "atom_that_it_replaces": 0.85, "nearest_neighbours": [{"element": "Se", "count": 4, "mean_charge": -1.28, "in_the_perfect_crystal": -1.25}]}}}, "second_code": {"method": "Our DFT code repeated the stable states in r²SCAN+rVV10 as single points on VASP's structures and spins, with its own PAW files and its own energies of the elements. It then searched each for a lower electronic state, with the spin free and the atoms held. The structures, the band edges, any change in a larger supercell and any hydrogen-like estimate are taken from the first calculation, so those aren't checked.", "levels_above_valence_band": {"(+1/0)": {"VASP_eV": 1.05, "dft_eV": 1.05, "difference_as_percent_of_the_gap": -0.1}}, "formation_energy_from_the_elements_in_mid_gap": {"VASP_eV": 1.22, "dft_eV": 1.21, "difference_as_percent": -1.0}, "search_by_charge": {"+1": "It found no state more than 0.05 eV lower.", "0": "It found no state more than 0.05 eV lower."}}}, "HSE06": {"method": {"name": "HSE06 supercell at one k-point, with the atoms relaxed from where r²SCAN+rVV10 left them after a search in PBEsol, and corrected for its size, with r²SCAN+rVV10's changes of energy in a larger supercell of 96 atoms", "program": "Our DFT code, after the semilocal runs in VASP 6.6.1, with our own scripts for the search, the relaxations and the size correction", "known_error": "As it's run here, against 45 measured levels of 3d metals on a site (19 in Si or Ge), this method was 0.18 eV off on average, or 16% of the gap (101% at worst), where guessing mid-gap is 24% off. Any that it didn't find in the gap (7) count as at its edge. That missed our pass mark, since it often mistook the change from one guest to another. As it's run here, 30 levels of 3d metals were 0.18 eV from measured ones on average, or 21% of their mean depth. Any that it didn't find in the gap (5) count as at its edge. The tests of the method as it's run here weren't blind: the calculation, and our rules for which values count, were refined after results on those cases had been seen, though nothing was fitted to them."}, "values": {"host_band_gap_eV": 2.94, "stable_charges": [1, 0], "transition_levels": [{"charges": "+1/0", "above_valence_band_eV": 0.59, "below_conduction_band_eV": 2.35}], "capture_of_a_carrier": {"charge_before": 1, "captures": "electron", "zero_phonon_line_eV": 2.35, "relaxation_energy_eV": 0.32, "mean_phonon_energy_meV": 30, "huang_rhys_factor": 10.6, "classical_barrier_to_nonradiative_capture_eV": 3.19, "emission_peak_if_radiative_eV": 2.03, "emission_width_at_300_K_eV": 0.32}}}, "DD-RSH-CAM": {"method": {"name": "DD-RSH-CAM supercell at one k-point, with the atoms relaxed from where r²SCAN+rVV10 left them after a search in PBEsol, and corrected for its size, with r²SCAN+rVV10's changes of energy in a larger supercell of 96 atoms", "program": "Our DFT code, after the semilocal runs in VASP 6.6.1, with our own scripts for the search, the relaxations and the size correction", "known_error": "As it's run here, against 42 measured levels of 3d metals on a site (19 in Si or Ge), this method was 0.23 eV off on average, or 19% of the gap (89% at worst), where guessing mid-gap is 24% off. Any that it didn't find in the gap (7) count as at its edge. That missed our pass mark, since it often mistook the change from one guest to another. It gave no value for 3 more. As it's run here, 27 levels of 3d metals were 0.44 eV from measured ones on average, or 51% of their mean depth. We count that as a miss. Any that it didn't find in the gap (7) count as at its edge. It gave no value for 3 more, which may be the harder ones. The tests of the method as it's run here weren't blind: the calculation, and our rules for which values count, were refined after results on those cases had been seen, though nothing was fitted to them."}, "values": {"host_band_gap_eV": 3.75, "stable_charges": [1, 0], "transition_levels": [{"charges": "+1/0", "above_valence_band_eV": 0.91, "below_conduction_band_eV": 2.84}], "capture_of_a_carrier": {"charge_before": 1, "captures": "electron", "zero_phonon_line_eV": 2.84, "relaxation_energy_eV": 0.37, "mean_phonon_energy_meV": 31, "huang_rhys_factor": 12.2, "classical_barrier_to_nonradiative_capture_eV": 4.06, "emission_peak_if_radiative_eV": 2.46, "emission_width_at_300_K_eV": 0.35}}}}, "agreement": "The functionals r²SCAN+rVV10, HSE06 and DD-RSH-CAM agree that this defect can turn positive (a donor level), and that it is stable at a charge of +1 and 0. A level counts here however deep it is, and needn't dope the crystal. The one level that can be compared is (+1/0): r²SCAN+rVV10, HSE06 and DD-RSH-CAM put it 36%, 20% and 24% of the way up their gaps, and differ by 16% of the gap. These results aren't independent: the hybrids start from r²SCAN+rVV10's structures and spins, or from each other's, and try no other charge, and r²SCAN+rVV10 takes HSE06's band edges.", "formation_energy_from_the_elements_in_mid_gap": {"about": "The guest comes from its element at 0 K, and any atom that it replaces returns to its own, so no compound limits their chemical potentials. The Fermi level is in the middle of HSE06's gap, and each method has its own lowest charge there. The elements have r²SCAN's structures and magnetic orders in each method, but for weak moments and moves worth under 0.05 eV, and any change that r²SCAN found in a larger supercell is added in each. Unless it's noted otherwise, the r²SCAN and rev-vdW-DF2 values are VASP's, shifted by our DFT code's difference from it on single points in r²SCAN. The HSE06 value comes from the same code and supercells as its levels, with no dispersion forces. The rev-vdW-DF2 value comes from single points in VASP on r²SCAN's structures and spins, at each charge within 0.5 eV of the lowest in r²SCAN. HSE06's and rev-vdW-DF2's formation energies haven't been checked against measurements. HSE06's value rests on elemental Fe, and a hybrid is poorly suited to a magnetic metal.", "r²SCAN+rVV10": {"program": "VASP, shifted towards our DFT code", "charge": 0, "energy_eV": 1.21}, "HSE06": {"program": "our DFT code", "charge": 0, "energy_eV": 0.38, "by_charge_with_fermi_level_at_valence_band_top_eV": {"+1": -0.21, "0": 0.38}}, "rev-vdW-DF2": {"program": "VASP, shifted towards our DFT code", "charge": 0, "energy_eV": 1.57}, "agreement": {"on_the_sign": "they agree", "spread_eV": 1.19, "spread_as_percent_of_the_mean_size": 113}}, "explaining_quantities": {"about": "These are for the first supercell, and the charges that came out stable, except those whose energy is only an estimate. Each functional relaxes from the last one's structure, and stops once it's predicted to gain under 8 meV more (16 in r²SCAN, after its first step), so distances may be a few hundredths of an Å off its own minimum, or still the last one's. One k-point can split bonds that should be equal, by as much as 6% for a soft centre in a narrow gap, and so a splitting of that size doesn't show a real distortion. A guest's move off its site may be false too. Orbitals are Kohn–Sham ones at the supercell's one k-point, which misses the band edges, and count from that functional's own valence-band top with no correction for the cell's charge, so they aren't transition levels. The nearest atoms needn't all be bonded.", "host_band_edges_on_r²SCAN+rVV10's_structure_with_the_mean_potentials_aligned": {"r²SCAN+rVV10": {"valence_band_top_eV": 0.0, "conduction_band_bottom_eV": 2.42}, "HSE06": {"valence_band_top_eV": -0.35, "conduction_band_bottom_eV": 2.6}}, "host_static_permittivity_in_r²SCAN_principal_values": [7.8, 8.1, 8.1], "r²SCAN+rVV10": {"moments_and_shares": "within VASP's atomic spheres", "nearest_atoms_of_the_replaced_atom_Å": {"Se": [2.47, 2.47, 2.47, 2.47]}, "by_charge": {"+1": {"nearest_atoms_Å": {"Se": [2.42, 2.42, 2.42, 2.42]}, "guest_off_its_site_Å": 0.0, "largest_move_of_a_host_atom_Å": 0.08, "the_cell's_moment_μB": 5, "moment_on_the_guest_μB": 3.74, "highest_filled_orbital": {"eV": -0.28, "percent_on_the_guest": 1}, "lowest_empty_orbital": {"eV": 0.97, "percent_on_the_guest": 89}}, "0": {"nearest_atoms_Å": {"Se": [2.47, 2.47, 2.47, 2.47]}, "guest_off_its_site_Å": 0.01, "largest_move_of_a_host_atom_Å": 0.03, "the_cell's_moment_μB": 4, "moment_on_the_guest_μB": 3.45, "highest_filled_orbital": {"eV": 1.13, "percent_on_the_guest": 91}, "lowest_empty_orbital": {"eV": 2.0, "percent_on_the_guest": 94}}}}, "HSE06": {"moments_and_shares": "Hirshfeld's and Voronoi's, in our DFT code", "nearest_atoms_of_the_replaced_atom_Å": {"Se": [2.47, 2.47, 2.47, 2.47]}, "by_charge": {"+1": {"no_atom_moved_in_this_functional": true, "nearest_atoms_Å": {"Se": [2.42, 2.42, 2.42, 2.42]}, "guest_off_its_site_Å": 0.0, "largest_move_of_a_host_atom_Å": 0.08, "the_cell's_moment_μB": 5, "moment_on_the_guest_μB": 3.96, "highest_filled_orbital": {"eV": -0.31, "percent_on_the_guest": 0}, "lowest_empty_orbital": {"eV": 1.92, "percent_on_the_guest": 67}}, "0": {"nearest_atoms_Å": {"Se": [2.49, 2.49, 2.49, 2.49]}, "guest_off_its_site_Å": 0.0, "largest_move_of_a_host_atom_Å": 0.03, "the_cell's_moment_μB": 4, "moment_on_the_guest_μB": 3.62, "highest_filled_orbital": {"eV": 0.01, "percent_on_the_guest": 58}, "lowest_empty_orbital": {"eV": 3.53, "percent_on_the_guest": 76}}}}, "DD-RSH-CAM": {"moments_and_shares": "Hirshfeld's and Voronoi's, in our DFT code", "nearest_atoms_of_the_replaced_atom_Å": {"Se": [2.48, 2.48, 2.48, 2.48]}, "by_charge": {"+1": {"nearest_atoms_Å": {"Se": [2.44, 2.44, 2.44, 2.44]}, "guest_off_its_site_Å": 0.0, "largest_move_of_a_host_atom_Å": 0.08, "the_cell's_moment_μB": 5, "moment_on_the_guest_μB": 4.34, "highest_filled_orbital": {"eV": -0.32, "percent_on_the_guest": 0}, "lowest_empty_orbital": {"eV": 3.31, "percent_on_the_guest": 68}}, "0": {"nearest_atoms_Å": {"Se": [2.53, 2.53, 2.53, 2.53]}, "guest_off_its_site_Å": 0.0, "largest_move_of_a_host_atom_Å": 0.06, "the_cell's_moment_μB": 4, "moment_on_the_guest_μB": 3.8, "highest_filled_orbital": {"eV": -0.23, "percent_on_the_guest": 3}, "lowest_empty_orbital": {"eV": 4.81, "percent_on_the_guest": 2}}}}}, "structure": {"host": {"relaxed_in": "r²SCAN+rVV10", "relaxed_by": "our DFT code", "cell": {"a": 4.081, "c": 5.816}, "sites": [["Mg", "1a", 0, 0, 0], ["Zn", "1c", 0.5, 0.5, 0.5], ["Se", "2g", 0, 0.5, 0.2628]], "starting_structure": "an ordered model of a disordered alloy, made by putting other elements into a structure from the Materials Project or the Crystallography Open Database and relaxing it with the learned potential PET-OMat"}, "defect_in_r²SCAN+rVV10": {"supercell_vectors_Å": [[-4.081, -8.161, -5.816], [4.081, -8.161, 5.816], [-8.161, 4.081, 5.816]], "the_16_nearest_atoms_from_the_guest_by_charge_Å": {"+1": [["Se", 2.01, 0.0, -1.34], ["Se", -2.01, 0.0, -1.35], ["Se", 0.0, -2.02, 1.33], ["Se", 0.0, 2.02, 1.34], ["Mg", 2.06, 2.02, 2.92], ["Mg", 2.06, -2.03, 2.92], ["Mg", 2.04, -2.06, -2.92], ["Mg", -2.06, -2.03, 2.92], ["Mg", -2.02, -2.06, -2.93], ["Mg", -2.06, 2.03, 2.93], ["Mg", 2.04, 2.07, -2.92], ["Mg", -2.03, 2.06, -2.93], ["Zn", -4.12, 0.0, 0.05], ["Zn", 4.13, 0.0, 0.05], ["Zn", -0.01, -4.13, -0.06], ["Zn", 0.0, 4.13, -0.05]], "0": [["Se", 0.0, -2.06, 1.36], ["Se", 0.0, 2.06, 1.36], ["Se", 2.06, 0.0, -1.36], ["Se", -2.06, 0.0, -1.36], ["Mg", 2.04, 2.04, 2.9], ["Mg", -2.04, 2.04, 2.9], ["Mg", 2.05, -2.04, -2.9], ["Mg", 2.04, -2.04, 2.9], ["Mg", -2.04, -2.05, 2.9], ["Mg", -2.04, 2.04, -2.91], ["Mg", -2.04, -2.04, -2.91], ["Mg", 2.05, 2.04, -2.9], ["Zn", -4.1, 0.0, 0.01], ["Zn", 0.01, -4.11, -0.01], ["Zn", 0.0, 4.1, -0.01], ["Zn", 4.11, -0.01, 0.01]]}}}, "notes": {"on all the methods": ["Charges from +4 to −2 were calculated, in a supercell of 48 atoms whose images lie 10.8 Å apart. There, at one mean-value k-point, away from Γ, VASP relaxed 47 defect structures with PBEsol, and then, with r²SCAN+rVV10, the best at each charge that the defect held. A relaxation stops, often at its first step in the second functional, once it is predicted to gain under 4 meV more in the first or 8 meV in the second (16 after its first step), and that gain is counted. One that runs out of steps may have up to 50 meV left. The size correction (after Kumagai and Oba) uses a static permittivity of 7.8 to 8.1 by axis. Of the structures in PBEsol, 12 began from random distortions, at charges of +1, 0 and −1. Where PBEsol left other forms near the best there, the lowest few were relaxed in r²SCAN+rVV10 too. That stage found no clearly lower state that is counted.", "An electron that might trap itself beside it wasn't sought.", "Only the nearest neighbours are listed, so longer bonds may be left out.", "Every value leaves out spin–orbit coupling, which in r²SCAN+rVV10 narrows the host's gap by 0.12 eV (5%).", "The host was relaxed with its symmetry kept. On a coarser k-mesh that both codes took, VASP's gap with the supercell's PAW files differs from our DFT code's in HSE06 by −0.015 eV (−0.5%), and in DD-RSH-CAM by −0.023 eV (−0.6%).", "DD-RSH-CAM's share of exact exchange comes from the electronic permittivity in r²SCAN, and wasn't made self-consistent. Fitted to the screening in the random-phase approximation on r²SCAN's bands, its inverse range is 1.19 Å⁻¹.", "The search can still miss a lower structure. In 91 settled defects of a random sample, twelve further random starting structures at each charge that they held lowered the least energy at some Fermi level by over 0.1 eV in 11, in r²SCAN's first supercell. The median of those falls was 0.4 eV (17% of the gap), and the largest 1.9 eV. Counting unstable charges too, 27 of 424 states fell by over 0.1 eV. This record's values include no such further random structures.", "To scale any error here, 0.1 eV is 3.4% of this crystal's gap in HSE06. The tests and other runs of ours that the methods' notes cite mostly used earlier builds of the programs."], "on r²SCAN+rVV10": ["Aligned by the mean electrostatic potential, HSE06's valence-band top lies 0.35 eV below r²SCAN+rVV10's, and its conduction-band bottom 0.18 eV above r²SCAN+rVV10's, whose gap is 2.42 eV with the supercell's settings. Unless it is said below, a deep level stays put while those edges move, so its depth changes by that edge's shift.", "With r²SCAN+rVV10, VASP also relaxed the states that are stable or nearly so in a larger supercell, of 96 atoms whose images lie 14.2 Å apart, and corrected them likewise. That changed their energies by +0.02 eV at +1, +0.02 eV at 0 and +0.01 eV at −1. The results include those changes, while the structures and the relaxation that follows a capture are the first cell's. Any other charge takes the change of the nearest one that was repeated. Counting from the valence-band top, the first cell alone gave (+1/0) at 1.05 eV.", "No negative state was found to be stable in the gap (though −1 misses by under 0.01 eV).", "At a charge of 0, with four unpaired electrons and 94% of the atoms' spin on one Fe, it has 4 Se at 2.47 Å, where Zn had 4 Se at 2.46 Å. At a charge of +1, with five unpaired electrons and 85% of the atoms' spin on one Fe, it has 4 Se at 2.42 Å, where Zn had 4 Se at 2.46 Å.", "These energies put the crystal 29 meV per atom above its competing phases of other formulas, which is within the functional's error, so it is taken as level with them, which narrows the chemical potentials' range or fixes them.", "At a charge of +1 the defect can capture an electron from the conduction-band bottom, which frees 1.89 eV. The atoms then move, by 1.5 amu^½ Å in mass-weighted distance, and give 0.28 eV to phonons, so the emission peaks at 1.62 eV. Of that relaxation, 0.12 eV is the correction for the cell's size, mostly for the ions' polarisation beyond it. The motion and its forces are only those within the cell. By the forces that set off that motion, the phonons' mean energy is 30 meV, and so the Huang–Rhys factor is 9.1. That makes the band 0.22 eV wide at half its height in the cold, and 0.30 eV at 300 K. The two states' parabolas cross 2.4 eV up, which is the classical barrier to capture without light. Any error in HSE06's gap passes into these energies. Stiff modes rule the phonons' mean energy, so the Huang–Rhys factor is a lower bound. This isn't the light of a transition within Fe's own d or f shells, which wasn't calculated. In our tests of an earlier version of this method in GaN, emission peaks were 0.15 to 0.9 eV too low, or 4 to 26% of its gap.", "At a charge of +3 at least one starting structure didn't settle, or moved atoms too far out for this cell, and is left out. Where Fe has a partly filled d or f shell, its levels are less sure, since r²SCAN misplaces such a shell.", "No formation energy is given at a charge of +3 or −2, where the spin that lay lowest in PBEsol had some of its charge in a band, so that the one that was kept may be an excited state.", "With the Fermi level less than 0.72 eV above the valence-band top its energy is below zero, so it would form until it had pushed the Fermi level back.", "HSE06 often makes so wide a gap too narrow, by a few tenths of an eV or, in the widest, by over 2 eV, so levels may lie further from one edge or both than is given, and one just inside the true gap may be missed. The edges' error also passes into the formation energies of charged states, and of those with a shallow or localised carrier.", "The chemical potentials rest on energies at 0 K in r²SCAN+rVV10, by our DFT code, of the elements, the host and any competing phases, each relaxed within its symmetry and searched for lower magnetic states in small cells. Those phases were picked from lists of known and predicted crystals by earlier calculations and learned potentials' estimates, so one may have been missed. Unmeasured cells that seem to be only the host with a little of the guest weren't counted.", "The formation energy depends only on the difference between the two chemical potentials, and other pairs may give the same."], "on HSE06": ["Our DFT code then relaxed the perfect cell and seven of the defect's structures in HSE06, on the same lattice but without dispersion forces. The perfect cell's atoms moved by up to 0.01 Å, which gained 0.00 eV, and the defect's structures were given the same moves beforehand. The valence-band top and the gap of 2.94 eV are HSE06's by our DFT code for the crystal's own cell, whose atoms were relaxed likewise, but on a k-mesh and with its symmetry kept. That hardly changed the gap.", "At each structure's end our DFT code searched for a lower electronic state, with the net spin free. The atoms were held in that search, so it can miss a state that is lower only once they have moved. At a charge of −2 it found a state 2.13 eV lower, with a net moment of 2.0 μB, which isn't counted, since a carrier is in a band or a wide orbital there, which gains too much by exchange with itself in so small a cell.", "With r²SCAN+rVV10, VASP also relaxed the states that are stable or nearly so in a larger supercell, of 96 atoms whose images lie 14.2 Å apart, and corrected them likewise. That changed their energies by +0.02 eV at +1, +0.02 eV at 0 and +0.01 eV at −1. HSE06 wasn't run in that cell, and its energies at those charges are given the same changes. Any other charge takes the change of the nearest one that was repeated.", "As the Fermi level rises through the gap, the defect's charge goes from +1 to 0. (+1/0) lies 0.59 eV above the valence-band top and 2.35 eV below the conduction-band bottom. No negative state was found to be stable in the gap (though the crossing (0/−1) lies only 0.29 eV inside the conduction band).", "Counting from the valence-band top, the study from r²SCAN+rVV10's energies, in the same gap, has (+1/0) at 1.05 eV.", "At a charge of 0, with four unpaired electrons and 91% of the atoms' spin on one Fe, it has 4 Se at 2.49 Å, where Zn had 4 Se at 2.47 Å. At a charge of +1, with five unpaired electrons and 79% of the atoms' spin on one Fe, it has 4 Se at 2.42 Å, where Zn had 4 Se at 2.47 Å.", "In HSE06 some of the charge is in a band at a charge of +3, so that state is left out.", "The defect's own relaxation in HSE06 gained 0.00 eV at +1, 0.01 eV at 0, 0.01 eV at −1 and 0.03 eV at −2.", "At a charge of +1 the defect can capture an electron from the conduction-band bottom, which frees 2.35 eV. The atoms then move, by 1.8 amu^½ Å in mass-weighted distance, and give 0.32 eV to phonons, so the emission peaks at 2.03 eV. Of that relaxation, 0.13 eV is the correction for the cell's size, mostly for the ions' polarisation beyond it. The motion and its forces are only those within the cell. By the forces that set off that motion, the phonons' mean energy is 30 meV, and so the Huang–Rhys factor is 11. That makes the band 0.23 eV wide at half its height in the cold, and 0.32 eV at 300 K. The two states' parabolas cross 3.2 eV up, which is the classical barrier to capture without light. Any error in HSE06's gap passes into these energies. Stiff modes rule the phonons' mean energy, so the Huang–Rhys factor is a lower bound. This isn't the light of a transition within Fe's own d or f shells, which wasn't calculated. This hybrid's light, as it's calculated here, wasn't checked against measurement.", "At a charge of +3 at least one starting structure didn't settle, or moved atoms too far out for this cell, and is left out. Where Fe has a partly filled d or f shell, its levels are less sure, since its starting structures and spins come from semilocal functionals, and a hybrid too can misplace such a shell.", "HSE06 often makes so wide a gap too narrow, by a few tenths of an eV or, in the widest, by over 2 eV, so levels may lie further from one edge or both than is given, and one just inside the true gap may be missed."], "on DD-RSH-CAM": ["Our DFT code then relaxed the perfect cell and seven of the defect's structures in DD-RSH-CAM, on the same lattice but without dispersion forces. The perfect cell's atoms moved by up to 0.02 Å, which gained 0.04 eV, and the defect's structures were given the same moves beforehand. The valence-band top and the gap of 3.75 eV are DD-RSH-CAM's by our DFT code for the crystal's own cell, whose atoms were relaxed likewise, but on a k-mesh and with its symmetry kept. That widened the gap by 0.01 eV. DD-RSH-CAM's share of exact exchange falls from 100% at short range to 19% at long range, which is the inverse of the crystal's electronic permittivity, and is half way between at 0.4 Å.", "At each structure's end our DFT code searched for a lower electronic state, with the net spin free. The atoms were held in that search, so it can miss a state that is lower only once they have moved. At a charge of −2 the state that counts is that search's, with four unpaired electrons, and lies 3.06 eV below the state with no net spin from which the search began, which is part of its gain on relaxing.", "With r²SCAN+rVV10, VASP also relaxed the states that are stable or nearly so in a larger supercell, of 96 atoms whose images lie 14.2 Å apart, and corrected them likewise. That changed their energies by +0.02 eV at +1, +0.02 eV at 0 and +0.01 eV at −1. DD-RSH-CAM wasn't run in that cell, and its energies at those charges are given the same changes. Any other charge takes the change of the nearest one that was repeated.", "As the Fermi level rises through the gap, the defect's charge goes from +1 to 0. (+1/0) lies 0.91 eV above the valence-band top and 2.84 eV below the conduction-band bottom. No negative state was found to be stable in the gap.", "Counting from the valence-band top, the study from r²SCAN+rVV10's energies, in HSE06's gap of 2.9 eV, has (+1/0) at 1.05 eV. That puts (+1/0) 1.89 eV below HSE06's conduction-band bottom.", "At a charge of 0, with four unpaired electrons and 95% of the atoms' spin on one Fe, it has 4 Se at 2.53 Å, where Zn had 4 Se at 2.47 Å. At a charge of +1, with five unpaired electrons and 87% of the atoms' spin on one Fe, it has 4 Se at 2.44 Å, where Zn had 4 Se at 2.47 Å.", "In DD-RSH-CAM some of the charge is in a band at a charge of +3, so that state is left out.", "The defect's own relaxation in DD-RSH-CAM gained 0.00 eV at +1, 0.03 eV at 0, 0.02 eV at −1 and 4.55 eV at −2.", "At a charge of +1 the defect can capture an electron from the conduction-band bottom, which frees 2.84 eV. The atoms then move, by 2.1 amu^½ Å in mass-weighted distance, and give 0.37 eV to phonons, so the emission peaks at 2.46 eV. Of that relaxation, 0.13 eV is the correction for the cell's size, mostly for the ions' polarisation beyond it. The motion and its forces are only those within the cell. By the forces that set off that motion, the phonons' mean energy is 31 meV, and so the Huang–Rhys factor is 12. That makes the band 0.25 eV wide at half its height in the cold, and 0.35 eV at 300 K. The two states' parabolas cross 4.1 eV up, which is the classical barrier to capture without light. Any error in DD-RSH-CAM's gap passes into these energies. Stiff modes rule the phonons' mean energy, so the Huang–Rhys factor is a lower bound. This isn't the light of a transition within Fe's own d or f shells, which wasn't calculated. This hybrid's light, as it's calculated here, wasn't checked against measurement.", "At a charge of +3 at least one starting structure didn't settle, or moved atoms too far out for this cell, and is left out. Where Fe has a partly filled d or f shell, its levels are less sure, since its starting structures and spins come from semilocal functionals, and a hybrid too can misplace such a shell."]}, "run_times": ["HSE06 single point, with a search for lower states, in our DFT code, 2 runs (48 atoms): 342 to 529 s each on 8 vCPUs (AMD EPYC, Intel Xeon).", "HSE06 relaxation, with a search for lower states, in our DFT code, 8 runs (48 atoms): 229 to 5,108 s each on 8 vCPUs (AMD EPYC, Intel Xeon).", "HSE06 band edges of the host in our DFT code, 2 runs (4 atoms): 8 s each on 16 vCPUs (AMD EPYC).", "HSE06 relaxation of the host's own cell in our DFT code (4 atoms): 27 s on 8 vCPUs (Intel Xeon).", "DD-RSH-CAM single point, with a search for lower states, in our DFT code, 2 runs (48 atoms): 357 to 1,127 s each on 8 vCPUs (AMD EPYC).", "DD-RSH-CAM relaxation, with a search for lower states, in our DFT code, 9 runs (48 atoms): 247 to 13,939 s each on 8 vCPUs (AMD EPYC, Intel Xeon).", "DD-RSH-CAM band edges of the host in our DFT code, 2 runs (4 atoms): 10 to 22 s each on 16 vCPUs (AMD EPYC, Intel Xeon).", "DD-RSH-CAM relaxation of the host's own cell in our DFT code (4 atoms): 16 s on 8 vCPUs (Intel Xeon).", "HSE06 single point of a reference in our DFT code, 2 runs (1 to 2 atoms): 23 to 43 s each on 8 vCPUs (AMD EPYC).", "r²SCAN+rVV10 single point, with a search for lower states, in our DFT code, 3 runs (48 atoms): 41 to 139 s each on 8 vCPUs (AMD EPYC).", "r²SCAN+rVV10 single point of a reference in our DFT code, 2 runs (1 to 2 atoms): 4 s each on 8 vCPUs (AMD EPYC)."]}